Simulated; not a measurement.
{"formula": "Pb2NbO2(SeO3)2Cl", "space_group": "P2_1", "property": "point defect", "of": {"defect": "Cl on O's site", "site": ["O", "2a", 0.3289, 0.505, 0.7648]}, "method": {"name": "DD-RSH-CAM supercell at one k-point, with the atoms held where r²SCAN left them after a search in PBEsol, and corrected for its size", "program": "VASP 6.6.1, with our DFT code for the band gap and the permittivities, and pydefect 0.10.1 for the correction"}, "notes": ["VASP then ran DD-RSH-CAM on four of the defect's structures and on the perfect cell, with the atoms held. Those are the states that were stable in r²SCAN or might become so, and the hybrid hasn't tested any other charge. The valence-band top is the perfect cell's highest level, moved by r²SCAN's step from its k-point to the true top, and the gap of 4.7 eV is DD-RSH-CAM's by our DFT code. These values leave out spin–orbit coupling, which hardly changes the ground state's gap. DD-RSH-CAM's share of exact exchange falls from 100% at short range to 24% at long range, which is the inverse of the crystal's electronic permittivity, and is half way between at 0.4 Å. Where a band edge is made of d levels whose shell isn't full, DD-RSH-CAM's gap can be far too wide: by 1 to 3 eV in the monoxides from MnO to NiO (Liu et al., 2020, J. Phys.: Condens. Matter 32, 015502). In our tests it is 0.7 eV too wide in TiO₂, whose shell is empty, and in LiCoO₂, whose cobalt has no moment, it is 6.5 eV where HSE06 gives 4.2.", "Only the nearest neighbours are listed, so longer bonds may be left out.", "The remaining notes are on the crystal's structure and ground state.", "The gap in r²SCAN is typically 20 to 30% too narrow, by our tests."], "caution": "Some of these results are doubtful; see the notes after them.", "values": {"host_band_gap_eV": 4.65, "stable_charges": [1, 0, -1], "transition_levels": [{"charges": "+1/0", "above_valence_band_eV": 3.41, "below_conduction_band_eV": 1.24}, {"charges": "0/-1", "above_valence_band_eV": 3.5, "below_conduction_band_eV": 1.16}]}, "structure": {"cell": {"a": 8.656, "b": 5.429, "c": 10.803, "beta": 112.31}, "sites": [["Pb", "2a", 0.1837, 0, 0.202], ["Pb", "2a", 0.3122, 0.4523, 0.5213], ["Nb", "2a", 0.342, 0.4465, 0.9302], ["Se", "2a", 0.1142, 0.9479, 0.7932], ["Se", "2a", 0.483, 0.4443, 0.2715], ["Cl", "2a", 0.1421, 0.9306, 0.4523], ["O", "2a", 0.0918, 0.3998, 0.2654], ["O", "2a", 0.1262, 0.2184, 0.8807], ["O", "2a", 0.1759, 0.7344, 0.923], ["O", "2a", 0.3185, 0.3815, 0.1267], ["O", "2a", 0.3289, 0.505, 0.7648], ["O", "2a", 0.421, 0.6967, 0.3339], ["O", "2a", 0.4383, 0.2198, 0.3672], ["O", "2a", 0.4695, 0.1415, 0.9637]], "relaxed_in": "r²SCAN", "starting_structure": "a measured one from the Crystallography Open Database"}, "ground_state": {"method": "r²SCAN", "program": "our DFT code", "energy_above_hull_meV_per_atom": 0, "magnetic_order": "none"}, "notes_on_the_results": {"notes": ["Charges from +1 to −1 were calculated, in a supercell of 56 atoms whose images lie 10.2 Å apart. There, at one mean-value k-point, away from Γ, VASP relaxed twelve defect structures with PBEsol, and then, with r²SCAN, the best at each charge that the defect held. A relaxation stops, often at its first step in the second functional, once it is predicted to gain under 4 meV more in the first or 8 meV in the second, and that gain is counted. One that runs out of steps may have up to 50 meV left. The size correction (after Kumagai and Oba) uses a static permittivity of 13 to 29 by axis. Of three sites it is on the one that is lowest at a charge of +1, by 0.46 and 0.82 eV in PBEsol. Its other charges were started only there, and on another site its levels may differ. Of the eight sites that O has, only three were calculated.", "As the Fermi level rises through the gap, the defect's charge goes from +1 to 0, then −1. (+1/0) lies 3.41 eV above the valence-band top and 1.24 eV below the conduction-band bottom. (0/−1) lies 3.50 eV above the valence-band top and 1.16 eV below the conduction-band bottom.", "Counting from the valence-band top, the study from r²SCAN's energies, in HSE06's gap of 3.6 eV, has (+1/−1) at 2.64 eV. That puts (+1/−1) 0.95 eV below HSE06's conduction-band bottom.", "At a charge of +1, it has 1 Nb at 2.39 Å and 1 Pb at 2.84 Å, where O had 1 Nb at 1.78 Å and 1 Pb at 2.59 Å, and lies 0.5 Å off the site. At a charge of 0, with one unpaired electron and 82% of the atoms' spin on one Nb, it has 1 Nb at 2.46 Å and 1 Pb at 2.79 Å, where O had 1 Nb at 1.78 Å and 1 Pb at 2.59 Å, and lies 0.6 Å off the site. At a charge of −1, it has 1 Nb at 2.63 Å, 1 Pb at 2.91 Å, 4 O at 3.00 to 3.12 Å and 2 Se at 3.15 to 3.20 Å, where O had 1 Nb at 1.78 Å, 1 Pb at 2.59 Å, 4 O at 2.82 to 2.96 Å and 2 Se at 3.00 to 3.12 Å, and one O atom has moved 1.1 Å off its site.", "At a charge of −1, DD-RSH-CAM leaves a force of 1.7 eV/Å, net of any in the perfect cell, on an atom, so that state might gain up to some tenths of an eV by relaxing.", "At a charge of −1 the extra electrons spread widely from each of the search's usual starting structures that settled in PBEsol, whose conduction band lies too low. So three distorted starting structures were relaxed again at a k-point where that band lies 0.33 eV higher. The lowest structure that kept those electrons localised was relaxed in r²SCAN at the usual k-point, and kept them there too.", "The charge 0 is stable by only 0.04 eV, which is within this method's error, so it may not be stable at all."], "on_the_method": {"known_error": "This sort of defect wasn't checked systematically, but donors' levels deeper than 0.1 eV were 0.4 eV from measured ones on average, and anion vacancies' 0.2 eV."}}, "run_times": {"this_property": ["Our DFT code, r²SCAN DFPT permittivity and Born charges with their ground state (28 atoms, 36 k-points, further k-points of its own for the field's response): 49 s on 16 vCPUs (AMD EPYC).", "Our DFT code, RPA@r²SCAN dielectric matrix at one q-point with its ground state (28 atoms, 2 k-points, 1,959 empty bands, 150 eV screening cutoff): 2.4 min on 16 vCPUs (Intel Xeon).", "Our DFT code, DD-RSH-CAM single point (28 atoms, 30 k-points): 9.0 min on 32 vCPUs (AMD EPYC).", "Our DFT code, DD-RSH-CAM's screened stand-in single point with band energies (28 atoms, 30 k-points, bands at 2 k-points): 7.3 min on 32 vCPUs (Intel Xeon).", "Our DFT code, r²SCAN single point (28 atoms, 24 k-points): 23 s on 4 vCPUs (AMD EPYC).", "Our DFT code, r²SCAN single point (28 atoms, 96 k-points): 22 s on 16 vCPUs (AMD EPYC).", "Our DFT code, HSE06 single point with band energies (28 atoms, 30 k-points, bands at 2 k-points): 3.6 min on 32 vCPUs (Intel Xeon).", "Our DFT code, r²SCAN single point with band energies (28 atoms, 50 k-points, bands at 4 k-points): 15 s on 16 vCPUs (AMD EPYC).", "Our DFT code, r²SCAN DFPT Γ-point phonons, permittivity and Born charges with their ground state (28 atoms, 36 k-points, further k-points of its own for the field's response): 2.9 min on 16 vCPUs (AMD EPYC).", "pydefect, finite-size charge corrections, 17 runs: 2 to 3 s each on 4 vCPUs (AMD EPYC), summing to 41 s.", "Its runs, timed or not, include those on the perfect crystal, and the semilocal search for the defect's structures."]}}